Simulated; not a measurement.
{"formula": "BaFe2Al9", "space_group": "P6/mmm", "property": "phonon-limited electrical resistivity", "method": {"name": "An attempt at harmonic phonons and their coupling to each spin's electrons by linear response in PBEsol, without spin–orbit coupling", "program": "dft", "known_error": "It leaves out magnons and disorder of the spins, and in our tests it gave 0.24 to 0.79 times the measured resistivities of seven magnets that are ordered at 300 K, and Fe's current a polarisation of 21%, against 77% measured in a film (arXiv:2412.20531)."}, "notes": ["It's in PBEsol since the DFT code's linear response in r²SCAN doesn't take magnets.", "The remaining notes are on the crystal's structure and ground state.", "r²SCAN can give a metal moments that are too large, or that the real one lacks, and can choose the wrong order."], "values": {"resistivity_300K_microohm_cm": null}, "structure": {"cell": {"a": 7.98, "c": 3.935}, "sites": [["Ba", "1a", 0, 0, 0], ["Fe", "2c", "1/3", "2/3", 0], ["Al", "3f", 0.5, 0, 0], ["Al", "6m", 0.2168, 0.4336, 0.5]], "relaxed_in": "r²SCAN", "starting_structure": "a calculated one from the Materials Project"}, "ground_state": {"method": "r²SCAN", "program": "dft", "energy_above_hull_meV_per_atom": 0, "magnetic_order": "antiferromagnetic"}, "notes_on_the_results": {"notes": ["No value is given. PBEsol loses its moments, so the response would be of another state than the ground state's. Either state may be the real one."]}, "run_times": {"this_property": ["PBEsol single point, 2 runs (24 atoms): 11 s (3×3×3 k-mesh, spin-polarised) and 18 s (7×7×7 k-mesh) on 4 vCPUs (AMD EPYC).", "PBEsol single point (24 atoms, 7×7×7 k-mesh, spin-polarised): 11 s on 16 vCPUs (AMD EPYC).", "PBEsol relaxation (24 atoms, 5×5×5 k-mesh, 5 steps): 9 s on 16 vCPUs (AMD EPYC).", "Together these used 7.3 vCPU-minutes."]}}